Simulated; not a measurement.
{"formula": "CuZn2AlS4", "space_group": "I-42m", "property": "spin–orbit splittings at the band edges", "method": {"name": "r²SCAN with spin–orbit coupling", "program": "dft", "known_error": "In our tests on 11 semiconductors with no atom heavier than tellurium, r²SCAN's split-off energies were typically 5% under the measured ones (in Carrier and Wei, arXiv:cond-mat/0403409), while its gaps are usually too narrow, and its spin splittings have had only one test against measurement (Sakano et al., arXiv:1205.3005)."}, "notes": ["The bands, and so the gap, were made self-consistent with spin–orbit coupling, with no atom moved.", "The remaining notes are on the crystal's structure and ground state.", "r²SCAN puts Cu's and Ag's filled d levels too high, so such a compound's gap is typically 0.6 to 1.1 eV too narrow, and can close."], "values": {"r²SCAN_gap_without_the_coupling_eV": 2.2, "r²SCAN_gap_with_the_coupling_eV": 2.19, "valence_top_at": "Γ", "conduction_bottom_at": "Γ", "valence_spin_splitting_meV": 0, "valence_spin_splitting_coefficient_α_eV_Å": "under 0.05", "conduction_spin_splitting_meV": 0, "conduction_spin_splitting_coefficient_α_eV_Å": "under 0.05"}, "structure": {"cell": {"a": 5.342, "c": 10.63}, "sites": [["Cu", "2a", 0, 0, 0], ["Zn", "4d", 0, 0.5, 0.25], ["Al", "2b", 0, 0, 0.5], ["S", "8i", 0.2463, 0.2463, 0.3786]], "relaxed_in": "r²SCAN", "starting_structure": "a calculated one, made by putting other elements into a structure from the Materials Project or the Crystallography Open Database and relaxing it with the learned potential PET-OMat"}, "ground_state": {"method": "r²SCAN", "program": "dft", "energy_above_hull_meV_per_atom": 1, "magnetic_order": "none"}, "notes_on_the_results": {"notes": ["Without the coupling, the valence edge at Γ has three levels within 132 meV. With it, the second pair of levels there lies 124 meV lower than the first, and the third 152 meV lower. The closest fit to one threefold level has a split-off energy of 49 meV. That doesn't count as a value, since unrelated levels can fit so small an energy by chance.", "Without the coupling, the conduction edge isn't a threefold level that lies clear of the other bands, so it gets no split-off energy.", "Spins at the valence edge: the band's two branches lie within 1 meV of each other. Near Γ they have no splitting that is linear in k, or one with a coefficient under 0.05 eV Å.", "Spins at the conduction edge: the band's two branches lie within 1 meV of each other. Near Γ they have no splitting that is linear in k, or one with a coefficient under 0.05 eV Å."]}, "run_times": {"this_property": ["r²SCAN+SOC single point with band energies (8 atoms, 75 k-points, with a search for the band edges): 45 s on 16 vCPUs (AMD EPYC)."]}}